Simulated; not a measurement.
{"formula": "BaSiO3", "space_group": "P2_1/c", "property": "orbital make-up of the electronic states", "method": {"name": "r²SCAN, with Löwdin's projections of the states", "program": "our DFT code", "known_error": "In our tests on 61 crystals, our DFT code and VASP agreed within 0.05 eV on a centre and 1 point on a share nine times in ten, but another choice of orbitals often changes a share by 10 to 60% of itself, and typically moves a centre by 0.1 eV, or by 0.3 for an early metal's d and 0.7 for a metal's p."}, "notes": ["Our DFT code projects the states on free atoms' orbitals, made orthogonal by Löwdin's method, and our own script averages over energy, so counts and shares are approximate.", "A shell's centre is the mean energy of the middle 80% of its filled states, over all its element's atoms, and its marks are the means around their 10% and 90% points. Its count includes its share of the bonds, so a formally empty shell has one too.", "What a shell has below the lowest energy that is counted, as in the 2s bands of N, O and F, is left out, so its count can be short.", "Energies are from the valence-band top, and states are counted down to −12 eV, or −17 for Ba 5p. A shell may have gaps between its marks, so its centre is a mean and needn't be a level. Weight in a distant band can pull a mark far out, and the centre too.", "The shares of the highest filled and the lowest empty state are means over any states that are degenerate with them. Those within 0.3 eV can differ, since a flatter band nearby can outweigh that state.", "The empty d shell of Ba is projected on for the shares, and not for the counts.", "The d shell of Ba is wide enough to take in part of the neighbours' states, so its weight in the filled states can be too high.", "These states are calculated without spin–orbit coupling, which would split Ba 5p.", "The remaining notes are on the crystal's structure and ground state.", "The gap in r²SCAN is typically 20 to 30% too narrow, by our tests."], "caution": "Some of these results are doubtful; see the notes after them.", "values": {"filled_shells": {"Ba 5p": {"electrons_per_atom": 5.9, "centre_eV": -10.15, "lower_mark_eV": -10.5, "upper_mark_eV": -8.9}, "Si 3p": {"electrons_per_atom": 0.9, "centre_eV": -4.0, "lower_mark_eV": -7.4, "upper_mark_eV": -1.3}, "O 2p": {"electrons_per_atom": 5.3, "centre_eV": -2.12, "lower_mark_eV": -5.7, "upper_mark_eV": -0.4}}, "shares_within_0.3_eV_of_the_valence_band_top_percent": {"O 2p": 94, "Ba 5d": 2, "Si 3p": 1, "the rest": 3}, "shares_within_0.3_eV_of_the_conduction_band_bottom_percent": {"Ba 5d": 8, "O 2p": 3, "Si 3p": 1, "the rest": 88}, "shares_of_the_highest_filled_state_percent": {"O 2p": 94, "Ba 5d": 2, "Si 3p": 1, "the rest": 3}, "shares_of_the_lowest_empty_state_percent": {"Ba 5d": 4, "O 2p": 1, "Si 3p": 1, "the rest": 94}}, "structure": {"cell": {"a": 7.821, "b": 6.308, "c": 14.231, "beta": 118.38}, "sites": [["Ba", "4e", 0.2111, 0.0994, 0.1246], ["Ba", "4e", 0.2569, 0.5949, 0.334], ["Si", "4e", 0.1704, 0.0877, 0.4095], ["Si", "4e", 0.4523, 0.6478, 0.1123], ["O", "4e", 0.0265, 0.6085, 0.8566], ["O", "4e", 0.0676, 0.1868, 0.8984], ["O", "4e", 0.3125, 0.0917, 0.3496], ["O", "4e", 0.327, 0.057, 0.5387], ["O", "4e", 0.3971, 0.6365, 0.5457], ["O", "4e", 0.4356, 0.6637, 0.2197]], "relaxed_in": "r²SCAN", "starting_structure": "a calculated one from the Materials Project"}, "ground_state": {"method": "r²SCAN", "program": "our DFT code", "energy_above_hull_meV_per_atom": 25, "magnetic_order": "none"}, "notes_on_the_results": {"notes": ["The highest energy at which Ba 5p holds most of the states is −9.83 eV, and the next band begins 1.85 eV above that.", "The rest of the states lies in shells that aren't named, such as most elements' outer s, or in no orbital, as between the atoms. At the conduction-band bottom it is so large that the named shells are a poor description. Most metals' empty p shells aren't projected on, so their neighbours' counts and shares take in part of that weight.", "The remaining notes are on the crystal's structure and ground state.", "The crystal lies 25 meV per atom above another structure of this formula, one from the Materials Project in space group C2/c.", "Another structure of this formula, one from the Materials Project in space group P2_12_12_1, lies 10 meV per atom below the crystal."]}, "run_times": {"this_property": ["Our DFT code, r²SCAN single point with density of states, 2 runs (40 atoms, 48 k-points, 315-point k-mesh for the density of states): 1.7 to 2.0 min each on 16 vCPUs (AMD EPYC).", "Of these, the runs added for the analysis of the shells (methods run: r²SCAN) used 32 vCPU-minutes.", "Of these, the runs added for the analysis of the band edges (methods run: r²SCAN) used 27 vCPU-minutes.", "A calculation may also rest on runs that weren't added for it."]}}